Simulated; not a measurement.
{"material": "amorphous As₃₆Ga₁₉Se₄₅", "nominal_atomic_percent": {"As": 36.0, "Ga": 19.0, "Se": 45.0}, "how_its_cells_were_made": "A learned potential (a NEP) cooled 6 melts of about 100 atoms (starting temperature 1200 K) at 0.7 K/ps, under 0.3 GPa, and another, PET-MAD, annealed them. VASP, in r²SCAN+rVV10 without spin, then relaxed each glass's atoms and volume at 0 K. The melts were cooled under a load, which was chosen to bring six trial glasses near their measured densities. So fast a quench leaves more disorder than a real glass has, and the composition may really crystallise or unmix.", "cell": "Number 6 of 6. One cell's values scatter about the glass's.", "atoms_in_the_cell": {"As": 37, "Ga": 19, "Se": 46}, "structure": {"method": "A learned potential's quench, last relaxed in r²SCAN+rVV10 by our DFT code.", "cubic_cell_side_angstrom": 14.05, "positions_angstrom": {"As": [[13.17, 13.88, 0.64], [11.75, 1.9, 1.01], [8.02, 1.25, 13.18], [6.93, 10.64, 9.56], [3.07, 9.94, 11.65], [2.92, 13.27, 6.59], [3.81, 11.52, 8.09], [12.99, 10.5, 2.98], [5.33, 12.58, 9.74], [4.6, 8.1, 10.97], [2.21, 5.59, 13.76], [2.76, 2.28, 11.64], [13.97, 2.91, 1.3], [1.24, 0.81, 1.55], [0.95, 11.22, 0.24], [5.49, 4.32, 13.1], [2.24, 11.65, 4.85], [11.62, 2.53, 12.68], [12.53, 12.4, 4.73], [0.95, 10.93, 10.82], [5.03, 9.01, 3.08], [10.09, 0.73, 11.84], [6.53, 1.49, 11.19], [13.44, 10.17, 12.64], [4.58, 10.09, 0.89], [13.15, 9.94, 7.81], [1.67, 12.71, 12.42], [10.09, 7.06, 8.05], [10.12, 4.46, 12.53], [13.56, 13.9, 12.23], [6.37, 9.76, 11.79], [3.44, 4.7, 11.77], [2.43, 9.24, 13.96], [6.58, 2.95, 7.86], [0.24, 8.07, 6.58], [11.49, 10.49, 6.03], [4.76, 11.68, 12.01]], "Ga": [[8.09, 6.9, 0.06], [5.38, 5.82, 5.45], [6.01, 13.51, 1.62], [11.72, 1.33, 8.59], [13.94, 2.24, 5.09], [6.35, 2.29, 3.81], [9.59, 12.32, 8.26], [10.51, 8.82, 0.91], [8.63, 4.24, 4.79], [2.94, 8.22, 3.96], [10.11, 6.1, 2.32], [11.53, 6.4, 12.99], [6.51, 7.11, 8.03], [13.1, 6.76, 9.62], [1.21, 1.74, 8.32], [1.87, 5.47, 3.06], [4.65, 11.22, 4.1], [10.0, 0.76, 5.29], [6.54, 13.5, 5.85]], "Se": [[11.69, 2.24, 6.19], [2.29, 9.46, 6.04], [11.35, 10.98, 1.28], [0.82, 13.49, 7.64], [5.83, 6.72, 13.45], [8.95, 4.65, 0.64], [0.55, 0.26, 3.79], [1.12, 7.68, 2.54], [8.76, 11.92, 10.43], [3.39, 1.91, 9.39], [13.47, 2.45, 9.71], [1.15, 7.17, 8.59], [5.15, 4.91, 7.74], [6.85, 12.45, 3.69], [9.28, 10.38, 6.78], [3.16, 4.26, 1.46], [8.77, 2.07, 3.62], [5.09, 1.59, 2.01], [10.58, 5.49, 4.51], [11.42, 5.24, 8.94], [8.28, 7.13, 9.62], [11.6, 8.77, 9.25], [6.74, 7.74, 5.76], [13.66, 6.85, 11.95], [12.08, 12.0, 11.94], [5.38, 1.66, 5.96], [13.78, 4.12, 3.35], [8.55, 8.04, 2.18], [12.1, 6.97, 1.26], [4.59, 8.44, 8.62], [0.06, 4.44, 13.46], [9.73, 8.16, 12.72], [10.51, 13.07, 3.76], [11.82, 8.85, 4.34], [8.62, 3.91, 7.15], [1.54, 3.15, 6.43], [3.87, 12.29, 1.58], [6.84, 3.91, 11.12], [8.46, 0.16, 7.12], [6.51, 4.73, 3.64], [5.7, 11.31, 6.57], [4.64, 1.23, 12.7], [9.69, 2.01, 9.84], [7.53, 13.03, 13.87], [2.98, 6.05, 5.15], [11.84, 12.99, 8.3]]}}, "density": {"method": "The volume that VASP's r²SCAN+rVV10 gave after the learned potential's quench.", "known_error": "It was about 4% under the measured density in 32 chalcogenide glasses and films.", "g_per_cm3": 4.63}, "thermal_conductivity": {"method": "Calculated by the harmonic theory of Allen and Feldman, in r²SCAN+rVV10 without spin, by our plane-wave PAW DFT code. That relaxed the cell's atoms again at its volume, to 0.003 eV/Å, and found its force constants by perturbation theory, at 420 eV and Γ. They were interpolated to 4×4×4 wavevectors, with the long-ranged forces of the Born charges. A mode's diffusivity sums its couplings to the others by the heat flux, and we gave that sum's delta function a Gaussian's standard deviation of 0.45 meV, which is four spacings of the lower half of the modes. The modes have Bose–Einstein statistics, and the structure is frozen at every temperature. Anharmonicity, the long free paths of sound waves, any electrons' heat and a film's interfaces are left out.", "known_error": "It usually reads low, and it failed its check on changes. For about 35 chalcogenide glasses and films at room temperature, it gave a median of about 0.75 of the measured value, and 0.6 to 1.15 for eight in ten. Most bulk selenides read about 0.7, as did Ge₂Sb₂Te₅, the best-measured film, while one laboratory's films and two Te-rich glasses mostly read high. It followed the changes among bulk Ge–Ga–Se glasses, but among like tellurides it did worse than assuming none. Other temperatures are unchecked, and many such glasses soften or crystallise below 600 K.", "at_300_k_w_per_m_k": 0.173, "along_x_y_and_z_at_300_k_w_per_m_k": [0.18, 0.167, 0.172], "by_temperature_w_per_m_k": {"100 K": 0.151, "150 K": 0.163, "200 K": 0.169, "250 K": 0.171, "300 K": 0.173, "400 K": 0.175, "500 K": 0.175, "600 K": 0.176}}, "dielectric_response": {"method": "Perturbation theory in r²SCAN+rVV10 by our DFT code, on one shifted k-point, with the ions' part from the harmonic modes at Γ. One soft mode can dominate that part in a cell.", "known_error": "These weren't checked against measurements, and defect levels in a quenched cell's gap can inflate them. In 99 chalcogenide cells the electronic constant was a median 6% above that of a method in VASP, and the static one 9%. In this cell, the program warned that the k-points may be too few for this response.", "electronic_dielectric_constant": 8.82, "static_dielectric_constant": 13.7, "mean_born_charges_e": {"As": 0.63, "Ga": 2.53, "Se": -1.55}}, "run_times": ["r²SCAN+rVV10 relaxation, perturbation theory with a field and Allen–Feldman sums in our DFT code (102 atoms): 3,548 s on 16 vCPUs (AMD EPYC)."]}